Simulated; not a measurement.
{"formula": "Sr2MnHfS5", "space_group": "Cmc2_1", "property": "lattice thermal conductivity", "of": {"temperature_K": 600}, "method": {"name": "the phonons' Boltzmann equation with three-phonon, four-phonon and isotope scattering but none by spins, and wave-like tunnelling between branches, on forces from r²SCAN", "program": "The DFT code, phono3py 4.13 and FourPhonon 1.3, with our own scripts for the force constants", "known_error": "In our test of r²SCAN near 300 K on 7 crystals with such strongly damped phonons, it was typically a factor of 1.4 from the measured value, and mostly too low. None of those was a metal or a magnet, or held hydrogen."}, "notes": ["The crystal is taken as perfectly ordered, and any mixing of its elements on one kind of site, as in a solid solution, would usually lower the conductivity, and greatly if their masses differ widely.", "The conductivity is a mean over directions, for the perfect lattice as it is at 0 K, whether or not that survives to this temperature.", "The force constants were fitted to the forces in 40 randomly displaced supercells, with Born charges found by perturbation theory with PBEsol+U, on the crystal as relaxed in that, with a U of 3.9 eV on Mn.", "The strongest bonds set the cubic forces' share, which says little of a loosely held atom.", "The carriers' medians are weighted by the heat that each mode carries, and that of the free path needn't be the product of the other two. These medians follow whichever modes still carry the heat, so more scattering can raise them.", "The carriers' speed along a direction is only its part that way, and the figures that name no direction are of the mean.", "Branches are counted from the lowest at each wavevector.", "The phonons' mesh has 390 wavevectors, and a listed mode's share of the heat is that of all its equivalent wavevectors together. The modes nearest Γ also stand for the longer waves that the mesh misses, so their shares, and those of the lowest frequencies, depend on the mesh. The four-phonon rates are sampled at random, so the lifetime and share of a mode that is scattered mostly that way can be far off.", "Tunnelling between branches is in the conductivity, and is left out of the shares of the heat and of the medians.", "An element's sites are numbered in the order in which the structure lists them.", "The heat capacity and the diffusivity too are the vibrations' alone.", "Wavevectors q are in the reciprocal axes of the conventional cell.", "The values leave out spin–orbit coupling.", "The remaining notes are on the crystal's structure and ground state.", "r²SCAN can choose the wrong magnetic order, or give one to a crystal that really has none."], "caution": "Some of these results are doubtful; see the notes after them.", "values": {"conductivity_W_per_m_K": 0.82, "conductivity_by_axis_W_per_m_K": {"a": 1.3, "b": 0.62, "c": 0.54}, "isotopically_pure_conductivity_W_per_m_K": 0.82, "conductivity_in_100_nm_grains_W_per_m_K": 0.73, "conductivity_by_axis_within_one_100_nm_grain_W_per_m_K": {"a": 1.2, "b": 0.54, "c": 0.47}, "frequency_below_which_heat_is_carried_in_100_nm_grains_cm-1": {"50%": 46, "90%": 145}, "percent_of_heat_by_the_lowest_three_branches_in_100_nm_grains": 52, "lattice_thermal_diffusivity_mm2_per_s": 0.47, "isochoric_heat_capacity_MJ_per_m3_K": 1.75, "heat_carriers": {"median_free_path_nm": 7.0, "median_speed_km_per_s": 2.0, "median_lifetime_ps": 3.6, "percent_of_heat_capacity_that_carries_half_the_heat": 0.68}, "heat_carriers_along_the_best_direction": {"median_speed_km_per_s": 1.5, "median_lifetime_ps": 2.1, "percent_of_heat_capacity_that_carries_half_the_heat": 1.5}, "heat_carriers_along_the_worst_direction": {"median_speed_km_per_s": 1.4, "median_lifetime_ps": 8.1, "percent_of_heat_capacity_that_carries_half_the_heat": 0.11}, "frequency_below_which_heat_is_carried_cm-1": {"50%": 37, "90%": 127}, "percent_of_heat_by_frequency_cm-1": {"0 to 20": 21, "20 to 40": 34, "40 to 60": 11, "60 to 80": 10, "80 to 100": 8, "100 to 120": 5, "120 to 140": 2, "140 to 160": 2, "160 to 180": 1, "180 to 200": 1, "over 200": 5}, "percent_of_heat_by_branch": {"1": 17, "2": 24, "3": 17, "4": 3, "5": 4, "6": 2, "7 to 54": 31}, "modes_that_carry_the_most_heat": [{"branch": 2, "at": "q = (1/13, 0, 0)", "equivalent_wavevectors": 2, "frequency_cm-1": 17, "speed_km_per_s": 2.6, "lifetime_ps": 28, "percent_of_heat": 3.5}, {"branch": 2, "at": "q = (0, 1/3, 0)", "equivalent_wavevectors": 2, "frequency_cm-1": 16, "speed_km_per_s": 2.4, "lifetime_ps": 30, "percent_of_heat": 3.3}, {"branch": 3, "at": "q = (1/13, 0, 1/5)", "equivalent_wavevectors": 4, "frequency_cm-1": 37, "speed_km_per_s": 4.0, "lifetime_ps": 6.2, "percent_of_heat": 2.9}, {"branch": 3, "at": "q = (1/13, 0, 0)", "equivalent_wavevectors": 2, "frequency_cm-1": 33, "speed_km_per_s": 4.8, "lifetime_ps": 6.8, "percent_of_heat": 2.9}, {"branch": 3, "at": "q = (0, 0, 1/5)", "equivalent_wavevectors": 2, "frequency_cm-1": 19, "speed_km_per_s": 3.4, "lifetime_ps": 18, "percent_of_heat": 2.8}, {"branch": 2, "at": "q = (1/13, 0, 1/5)", "equivalent_wavevectors": 4, "frequency_cm-1": 21, "speed_km_per_s": 2.3, "lifetime_ps": 17, "percent_of_heat": 2.7}, {"branch": 1, "at": "q = (0, 0, 1/5)", "equivalent_wavevectors": 2, "frequency_cm-1": 13, "speed_km_per_s": 2.4, "lifetime_ps": 34, "percent_of_heat": 2.7}, {"branch": 3, "at": "q = (0, 1/3, 0)", "equivalent_wavevectors": 2, "frequency_cm-1": 26, "speed_km_per_s": 3.7, "lifetime_ps": 9.4, "percent_of_heat": 2.3}], "heat_capacity_weighted_anharmonic_linewidth_percent_of_frequency": 7.0, "cubic_forces_at_classical_thermal_displacements_percent_of_harmonic": 27, "four_phonon_percent_of_heat_carrying_phonons_scattering": 17, "tunnelling_percent_of_conductivity": 31}, "structure": {"cell": {"a": 3.903, "b": 17.074, "c": 12.56}, "sites": [["Sr", "4a", 0, 0.1006, 0], ["Sr", "4a", 0, 0.1276, 0.3618], ["Mn", "4a", 0, 0.4412, 0.2281], ["Hf", "4a", 0, 0.2136, 0.6496], ["S", "4a", 0, 0.0641, 0.6208], ["S", "4a", 0, 0.2787, 0.0122], ["S", "4a", 0, 0.302, 0.286], ["S", "4a", 0, 0.3579, 0.6728], ["S", "4a", 0, 0.5009, 0.3945]], "relaxed_in": "r²SCAN", "starting_structure": "a calculated one from the Alexandria database"}, "ground_state": {"method": "r²SCAN", "program": "dft", "energy_above_hull_meV_per_atom": 24, "magnetic_order": "antiferromagnetic"}, "notes_on_the_results": {"notes": ["The forces are those of the antiferromagnetic state that was calculated, at 0 K. Its spins then have less symmetry than the crystal, so the fit averages the force constants over their domains, and misses the harmonic forces by 0.4%. Heat that the spins carry is left out, and so is their scattering of phonons. That scattering would lower the lattice's part, above all where the spins are disordered. In our test at 300 K, MnF₂, MnO and MnTe, and NiO and Fe₂O₃ with a U, came out at 0.7 to 1.4 times their measured conductivities, but Cr₂O₃ at 3.4 times.", "The conductivity would be 17% higher without four-phonon scattering, and 1% lower in the relaxation-time approximation.", "Our own correction for the longest sound waves, which phono3py's mesh samples poorly, gives 11% of the conductivity.", "The grains' walls are taken to scatter every phonon. The conductivity in grains includes 0.26 W/(m K) of tunnelling, which was calculated again with the walls' scattering added to the modes' widths. The values by axis within one grain include tunnelling.", "Tunnelling isn't calculated again for the mean values without four-phonon scattering and with one isotope of each element, but is held at 0.26 W/(m K).", "By the fitted force constants, the lowest optical mode at Γ is 40 cm⁻¹, moving the atoms mostly along a, with 80% of its kinetic energy on Hf and 11% on S; and the lowest mode of the waves that double the cell, at q = (0, 0, 1/2), is 29 cm⁻¹, moving the atoms mostly along a, with 54% of its kinetic energy on Hf, 20% on S and 19% on Sr (11% on Sr1). Under 40 cm⁻¹ the fit can be off by tens of cm⁻¹, and can hide a weak instability. A mode can be low because its atoms are heavy, so these shares needn't show which atom is held most loosely.", "At 600 K its phonons are strongly damped. Heat then also shifts their frequencies, which is left out, and can change the value by a third or more.", "A separate calculation of its harmonic spectrum, by frozen waves, found no imaginary mode at its own wavevectors.", "The remaining notes are on the crystal's structure and ground state.", "Without a U, the gap in r²SCAN of a compound with moments on an open d shell can be several times too narrow."]}, "run_times": {"this_property": ["Drawing of randomly displaced supercells: 3 s on 4 vCPUs (AMD EPYC).", "r²SCAN single point, 44 runs (spin-polarised): from 49 s (144 atoms, 2 k-points) to 5.3 min (180 atoms, 2×2×2 k-mesh) on 16 vCPUs (AMD EPYC), summing to 70 min.", "PBEsol+U single point (36 atoms, 12 k-points, spin-polarised): 64 s on 4 vCPUs (AMD EPYC).", "PBEsol+U single point (36 atoms, 60 k-points, spin-polarised): 51 s on 16 vCPUs (AMD EPYC).", "PBEsol+U relaxation (36 atoms, 12 k-points, spin-polarised, 8 steps): 40 s on 16 vCPUs (AMD EPYC).", "PBEsol+U single point with band energies, 3 runs (36 atoms, 60 k-points, spin-polarised): from 67 s (bands at 10 k-points) to 2.5 min (bands at 62 k-points) on 16 vCPUs (AMD EPYC), summing to 5.1 min.", "PBEsol+U DFPT permittivity and Born charges with their ground state (36 atoms, 36 k-points, further k-points of its own for the field's response, spin-polarised): 5.8 min on 16 vCPUs (AMD EPYC).", "phono3py and FourPhonon, phonon Boltzmann transport with three-phonon scattering and randomly sampled four-phonon processes, after a fit of force constants to given forces (18 atoms, 390 three-phonon q-points): 3.7 min on 16 vCPUs (AMD EPYC).", "Together these used 23 vCPU-hours."]}}